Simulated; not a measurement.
{"formula": "TbPdGa2", "space_group": "Cmcm", "property": "surface energy and work function", "of": {"face": "(0 1 0)", "termination": "Tb, with 2 Ga at 0.38 Å beneath it as cut"}, "method": {"name": "r²SCAN on a slab", "program": "our DFT code", "known_error": "In our r²SCAN tests, work functions were 0.2 eV too low on average and up to 0.7 (37 faces of 16 crystals), and five elements' mean surface energies within 21% of measurement; compounds' are untested."}, "notes": ["The surface stress is rough: in our test on one face of a metal, it went from 0.8 to 1.9 N/m with the mesh and the thickness.", "The cut breaks 27.5 Tb–Ga (3.37 Å), 6.9 Ga–Ga (2.67 Å), 6.9 Tb–Pd (2.93 Å) and 6.9 Tb–Tb (3.75 Å) bonds per nm², for the two new faces together.", "The slab is bare and stoichiometric. A learned potential (PET-OMat) chose its cut and starting positions, from which r²SCAN relaxed it. A reconstruction may have been missed, and no other thickness was tried.", "The remaining notes are on the crystal's structure and ground state.", "Tb is calculated as trivalent, with its 4f electrons held in the core, so their moment and levels are left out. Its PAW file is pslibrary's, regenerated with an added f projector that was set by agreement with VASP."], "structure": {"cell": {"a": 4.418, "b": 10.105, "c": 6.577}, "sites": [["Tb", "4c", 0, 0.0896, 0.25], ["Pd", "4c", 0, 0.7998, 0.25], ["Ga", "8f", 0, 0.3729, 0.0546]], "relaxed_in": "r²SCAN", "starting_structure": "a calculated one from the Materials Project", "slab": {"atoms": 24, "thickness_A": 15.2, "surface_cell": {"a": 4.42, "b": 6.58, "gamma": 90.0}}}, "values": {"surface_energy_J_per_m2": 1.21, "work_function_eV": 3.43, "tensile_surface_stress_averaged_over_directions_N_per_m": 0.9, "outer_atoms_move_out_from_slab_middle_A": {"Tb": -0.11}}, "ground_state": {"method": "r²SCAN", "program": "our DFT code", "energy_above_hull_meV_per_atom": 0, "magnetic_order_without_4f_moments": "none"}, "run_times": {"this_property": ["The learned potential PET-OMat, first guess at the structure, which DFT may not use (8 atoms): 14 s on 4 vCPUs (AMD EPYC).", "The learned potential PET-OMat, screening and relaxations of candidate slabs, 3 runs (at most 112 atoms): from 47 s (1 face) to 2.8 min (13 faces) on 16 vCPUs (AMD EPYC), summing to 4.5 min.", "Our DFT code, r²SCAN relaxation in a fixed cell, 4 runs (cell with vacuum): from 25 s (16 atoms, 81 k-points, 5 steps) to 43 s (24 atoms, 42 k-points, 5 steps) on 16 vCPUs (AMD EPYC), summing to 2.2 min.", "Our DFT code, r²SCAN single point, 7 runs: from 11 s (8 atoms, 1,521 k-points) to 40 s (24 atoms, 90 k-points, cell with vacuum) on 16 vCPUs (AMD EPYC), summing to 3.0 min.", "Together these used 2.6 vCPU-hours.", "These runs were for 4 cuts of its faces together."]}}